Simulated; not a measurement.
{"material": "amorphous SiO₂/largely crystalline HfO₂ with an oxide layer of Ho", "family": "dipole layers between amorphous silica and largely crystalline hafnia", "design": {"dopant": "Ho", "codopant": null, "share": 50}, "added_cations_1e14_per_cm2": {"Ho": 7.26}, "method": "Learned potentials made this structure. NEP89 quenched the two films, and PET-MAD relaxed them, and then, with every mass set to 25 u, melted the middle of the stack at 5000 K, held it at 3200 K for 4.5 ps, cooled it to 1400 K in 9 ps and then to 100 K, and relaxed it. r²SCAN in our DFT code at 500 eV (PAW, Γ point, dipole correction) then relaxed it for up to 12 steps, towards 0.12 eV/Å. Atoms tagged 0 stayed where the potentials put them, and those tagged 2 moved as one body. The undoped stacks' and crystalline oxides' values were calculated beforehand in our DFT code, with the same PAW files. A threshold shift is the vacuum step of a blank, which is the same stack with a layer of HfO₂, less this stack's. The learned potential is poor for open 4f shells, so it melted Y in place of Ho, and only the DFT relaxation tells the two apart. There Ho is trivalent, with its 4f electrons held in the core, so their levels are left out of the gap.", "check_against_measurements": "This method missed its check: for six elements, differences between mean shifts were 0.32 V off, where 0.25 was allowed and predicting no change gives 0.44. That supports a large change's direction, and not its size. The other quantities are unchecked. No measured shift was compared for Ho.", "limits": "There is no silicon channel, gate metal or fixed charge, and the layer was put at the interface by hand. The potentials have no explicit long-range electrostatics. PET-MAD's energies favour large dipoles more than r²SCAN's do, so it probably exaggerates differences between layers. The slab's free faces can set its gap. The melt's height is fixed by an assumed volume for each oxide, which the added thickness mostly repeats.", "note": "This is one small glass. Its step scatters from glass to glass by 0.6 to 1.2 V, depending on the layer, so only the mean of many is a prediction. A state's shares are as our DFT code divides it among the atoms, and another division would give other shares.", "caution": "Some of these results are doubtful; see the notes after them.", "zero_of_the_shifts": "The blank only adds HfO₂ to HfO₂, which should shift nothing, yet its vacuum step lies 0.26 ± 0.05 V from that of the stack with no layer, for an unknown cause. So the zero of these shifts is unsure by about that much, and those from the blank were mostly more negative than the measured ones.", "threshold_shift_of_all_cells_V": {"mean": -0.288, "standard_error": 0.065, "cells": 128, "mean_from_the_stack_with_no_layer": -0.023}, "r2SCAN": {"vacuum_step_hafnia_less_silica_eV": -1.622, "slab_gap_eV": 4.172, "highest_filled_state_shares": {"O": 0.94, "Si": 0.01, "Hf": 0.03, "Ho": 0.02}, "lowest_empty_state_shares": {"O": 0.39, "Si": 0.0, "Hf": 0.61, "Ho": 0.0}, "threshold_shift_V": 0.253, "largest_force_left_eV_per_angstrom": 0.06, "dopants": {"Ho": {"effective_coordination_number": 4.99, "oxygen_bond_angstrom": 2.228, "share_of_its_oxygens_on_Si": 0.52, "share_of_its_oxygens_on_Hf": 0.44}}, "Si_O_Si_bridges": 42, "oxygens_on_one_Si": 12, "O_O_bonds": 0}, "structure_from_the_learned_potentials": {"cell_angstrom": [10.5, 10.5, 29.0], "elements": "O O Si O O O O Si Si O O Si O O O Si O O Si Si Si O O Si O O O Si O O Si Si O O O O O Si Si O O O Si Si O O Si O O Si O O O O O O O O O Si O Si Si O O O O Si Si O O Si Hf O O O Hf Hf O O O Hf O Hf O Hf Hf O O Hf Hf O O O O Hf O O O O Hf Hf O Hf Hf O O O O O O O O O Hf Hf Hf Hf O O O O O Hf O O Hf O O O O Hf O O O Hf Hf O O O Hf O O O Ho Ho Ho O Ho Ho Ho O O O O O O O Ho O O O O Ho", "tags": "10001011101011000110110111110011001110110101000100010101111001010000100011221212111121222222212221121212211211221112122212211111111212221122122111111111111111111111", "positions_angstrom": [[1.366, 6.262, 11.743], [0.514, 7.755, 7.905], [7.578, 5.099, 5.944], [5.448, 2.96, 7.298], [0.046, 0.16, 12.088], [6.96, 9.418, 5.726], [1.413, 5.337, 16.42], [8.959, 5.802, 13.729], [3.026, 0.329, 9.506], [1.35, 4.02, 5.359], [2.518, 0.911, 12.771], [0.034, 3.964, 6.344], [1.793, 1.072, 10.332], [6.31, 1.452, 12.556], [3.249, 5.728, 5.589], [6.077, 6.374, 8.197], [7.47, 6.648, 5.37], [9.997, 6.23, 9.758], [1.212, 1.234, 11.833], [3.808, 7.034, 6.354], [7.078, 2.477, 11.598], [8.488, 2.795, 12.345], [5.039, 7.69, 5.525], [9.754, 2.862, 13.29], [3.451, 7.81, 11.012], [7.655, 9.803, 10.16], [7.472, 1.93, 10.097], [5.249, 4.824, 10.598], [6.71, 7.757, 7.63], [0.316, 5.029, 7.535], [7.876, 0.589, 9.231], [2.917, 1.178, 14.369], [4.504, 6.445, 7.728], [2.979, 3.756, 7.43], [7.444, 6.182, 13.953], [4.124, 10.212, 10.523], [9.307, 5.715, 12.153], [4.164, 3.02, 8.255], [10.31, 6.624, 11.303], [9.813, 1.853, 14.566], [4.05, 3.232, 5.107], [2.058, 6.128, 9.292], [5.555, 2.891, 5.691], [0.199, 1.081, 15.73], [9.461, 0.794, 8.538], [3.743, 1.508, 8.663], [9.966, 0.881, 7.008], [9.052, 9.343, 13.852], [0.534, 10.145, 6.695], [2.902, 4.169, 5.839], [2.411, 9.718, 8.435], [6.007, 6.167, 9.837], [6.595, 4.036, 5.179], [6.301, 3.954, 11.453], [0.008, 2.388, 6.731], [1.212, 8.73, 13.47], [9.993, 8.172, 11.585], [3.898, 5.362, 11.316], [5.713, 8.902, 12.936], [0.559, 6.25, 8.546], [9.084, 4.483, 5.778], [10.277, 9.216, 12.818], [1.488, 8.949, 7.349], [4.653, 3.865, 9.487], [8.576, 0.774, 6.198], [6.12, 1.372, 5.516], [6.996, 5.216, 7.479], [7.029, 0.372, 6.452], [2.714, 6.404, 10.792], [2.605, 8.134, 6.463], [6.599, 0.377, 8.077], [6.583, 7.89, 6.006], [1.651, 2.16, 18.57], [5.411, 9.057, 19.833], [6.466, 5.511, 23.885], [1.547, 0.263, 22.079], [4.425, 3.766, 19.781], [2.658, 9.01, 22.361], [8.378, 3.223, 17.976], [9.324, 3.761, 21.881], [5.519, 5.503, 19.814], [1.924, 5.537, 18.344], [8.427, 8.001, 18.007], [9.271, 3.594, 19.728], [4.024, 2.013, 23.85], [1.65, 8.796, 18.414], [0.072, 0.26, 23.466], [4.077, 0.264, 21.885], [9.273, 2.013, 23.841], [2.661, 2.013, 22.37], [7.908, 5.51, 22.357], [9.271, 5.516, 23.837], [6.468, 9.006, 23.886], [2.892, 2.084, 20.228], [1.215, 2.011, 23.893], [5.323, 0.257, 23.47], [4.075, 3.76, 21.886], [8.091, 9.029, 20.3], [2.96, 5.425, 20.183], [6.794, 3.758, 22.078], [4.43, 7.256, 19.745], [5.322, 7.258, 23.464], [8.384, 5.666, 16.829], [5.322, 3.759, 23.471], [7.91, 2.01, 22.363], [8.461, 5.523, 19.99], [3.092, 7.251, 18.175], [1.545, 3.761, 22.08], [0.974, 8.313, 16.613], [9.834, 10.481, 16.439], [9.322, 7.26, 21.874], [6.794, 0.259, 22.076], [0.467, 4.119, 18.726], [2.902, 8.954, 20.191], [6.682, 1.873, 18.054], [0.07, 3.761, 23.469], [6.652, 9.121, 18.089], [2.658, 5.512, 22.364], [1.214, 5.513, 23.887], [9.326, 0.264, 21.879], [6.787, 8.984, 15.946], [4.072, 7.258, 21.88], [6.467, 2.007, 23.89], [4.17, 0.223, 19.674], [8.061, 2.02, 20.277], [0.055, 1.799, 19.689], [9.199, 0.257, 19.799], [6.21, 1.974, 16.071], [3.117, 3.668, 18.091], [5.558, 5.47, 16.106], [1.62, 0.579, 15.146], [0.069, 7.26, 23.461], [5.774, 7.299, 18.066], [1.541, 7.261, 22.069], [4.024, 9.008, 23.836], [7.908, 9.009, 22.356], [6.696, 5.534, 17.785], [5.322, 0.211, 17.938], [6.792, 7.26, 22.068], [1.216, 9.007, 23.886], [9.31, 7.436, 19.686], [9.274, 9.011, 23.831], [4.023, 5.513, 23.841], [0.62, 6.899, 19.042], [5.788, 7.294, 14.732], [5.837, 8.904, 10.783], [3.374, 9.101, 12.837], [5.731, 3.732, 18.074], [4.617, 3.534, 16.12], [1.66, 7.074, 14.991], [6.317, 0.274, 14.363], [9.976, 6.714, 14.608], [0.046, 9.304, 19.487], [2.457, 0.276, 18.326], [9.559, 4.265, 14.173], [5.386, 1.935, 19.767], [3.254, 2.676, 14.747], [7.924, 0.276, 18.261], [9.917, 4.25, 16.469], [0.593, 2.667, 12.361], [4.145, 0.126, 14.494], [3.659, 7.456, 14.303], [0.614, 2.272, 16.786], [9.204, 8.487, 15.902]]}, "structure_after_r2SCAN": {"cell_angstrom": [10.5, 10.5, 29.0], "elements": "O O Si O O O O Si Si O O Si O O O Si O O Si Si Si O O Si O O O Si O O Si Si O O O O O Si Si O O O Si Si O O Si O O Si O O O O O O O O O Si O Si Si O O O O Si Si O O Si Hf O O O Hf Hf O O O Hf O Hf O Hf Hf O O Hf Hf O O O O Hf O O O O Hf Hf O Hf Hf O O O O O O O O O Hf Hf Hf Hf O O O O O Hf O O Hf O O O O Hf O O O Hf Hf O O O Hf O O O Ho Ho Ho O Ho Ho Ho O O O O O O O Ho O O O O Ho", "tags": "10001011101011000110110111110011001110110101000100010101111001010000100011221212111121222222212221121212211211221112122212211111111212221122122111111111111111111111", "positions_angstrom": [[1.288, 6.323, 11.728], [0.514, 7.755, 7.905], [7.578, 5.099, 5.944], [5.448, 2.96, 7.298], [-0.088, 0.237, 11.879], [6.96, 9.418, 5.726], [1.252, 5.394, 16.117], [8.78, 5.835, 13.562], [2.96, 0.369, 9.481], [1.35, 4.02, 5.359], [2.369, 0.972, 12.618], [0.034, 3.964, 6.344], [1.69, 1.153, 10.186], [6.203, 1.413, 12.363], [3.249, 5.728, 5.589], [6.077, 6.374, 8.197], [7.47, 6.648, 5.37], [9.956, 6.215, 9.699], [1.08, 1.316, 11.672], [3.808, 7.034, 6.354], [6.97, 2.486, 11.466], [8.373, 2.81, 12.186], [5.039, 7.69, 5.525], [9.622, 2.895, 13.125], [3.404, 7.838, 10.957], [7.62, 9.877, 10.188], [7.401, 2.004, 9.96], [5.178, 4.861, 10.586], [6.71, 7.757, 7.63], [0.316, 5.029, 7.535], [7.869, 0.618, 9.212], [2.778, 1.258, 14.201], [4.504, 6.445, 7.728], [2.979, 3.756, 7.43], [7.268, 6.242, 13.746], [4.0, 10.264, 10.562], [9.181, 5.746, 12.005], [4.164, 3.02, 8.255], [10.233, 6.658, 11.226], [9.656, 1.821, 14.335], [4.05, 3.232, 5.107], [2.038, 6.118, 9.295], [5.555, 2.891, 5.691], [0.048, 1.117, 15.523], [9.461, 0.794, 8.538], [3.743, 1.508, 8.663], [9.966, 0.881, 7.008], [8.947, 9.416, 13.654], [0.534, 10.145, 6.695], [2.902, 4.169, 5.839], [2.411, 9.718, 8.435], [5.972, 6.168, 9.831], [6.595, 4.036, 5.179], [6.2, 3.961, 11.436], [0.008, 2.388, 6.731], [1.102, 8.823, 13.272], [9.906, 8.214, 11.42], [3.834, 5.389, 11.327], [5.588, 8.981, 12.84], [0.559, 6.25, 8.546], [9.084, 4.483, 5.778], [10.168, 9.298, 12.622], [1.488, 8.949, 7.349], [4.581, 3.9, 9.483], [8.576, 0.774, 6.198], [6.12, 1.372, 5.516], [6.996, 5.216, 7.479], [7.029, 0.372, 6.452], [2.662, 6.435, 10.789], [2.605, 8.134, 6.463], [6.599, 0.377, 8.077], [6.583, 7.89, 6.006], [1.479, 2.249, 18.258], [5.211, 9.129, 19.555], [6.258, 5.576, 23.551], [1.339, 0.328, 21.745], [4.241, 3.837, 19.471], [2.45, 9.075, 22.027], [8.192, 3.344, 17.67], [9.116, 3.826, 21.546], [5.334, 5.565, 19.55], [1.767, 5.618, 18.024], [8.289, 8.07, 17.709], [9.096, 3.658, 19.405], [3.816, 2.078, 23.515], [1.465, 8.866, 18.083], [-0.137, 0.325, 23.132], [3.869, 0.329, 21.551], [9.064, 2.078, 23.506], [2.453, 2.078, 22.036], [7.7, 5.575, 22.023], [9.063, 5.581, 23.502], [6.259, 9.071, 23.551], [2.694, 2.16, 19.912], [1.007, 2.076, 23.559], [5.114, 0.322, 23.136], [3.866, 3.825, 21.552], [7.881, 9.107, 19.95], [2.775, 5.489, 19.861], [6.585, 3.823, 21.744], [4.254, 7.322, 19.432], [5.113, 7.323, 23.129], [8.24, 5.772, 16.549], [5.114, 3.824, 23.137], [7.702, 2.075, 22.028], [8.258, 5.594, 19.642], [2.936, 7.328, 17.854], [1.336, 3.826, 21.745], [0.813, 8.316, 16.301], [9.762, 10.488, 16.284], [9.113, 7.325, 21.54], [6.586, 0.324, 21.741], [0.302, 4.211, 18.437], [2.704, 9.015, 19.862], [6.5, 1.94, 17.797], [-0.139, 3.826, 23.134], [6.515, 9.186, 17.862], [2.45, 5.578, 22.029], [1.005, 5.578, 23.553], [9.117, 0.33, 21.544], [6.666, 9.057, 15.712], [3.864, 7.323, 21.545], [6.258, 2.072, 23.555], [3.97, 0.285, 19.35], [7.865, 2.082, 19.935], [-0.131, 1.877, 19.36], [9.042, 0.326, 19.46], [6.036, 2.053, 15.811], [2.954, 3.742, 17.766], [5.435, 5.544, 15.871], [1.498, 0.648, 14.989], [-0.139, 7.325, 23.126], [5.654, 7.357, 17.814], [1.332, 7.326, 21.734], [3.816, 9.074, 23.501], [7.7, 9.074, 22.021], [6.582, 5.584, 17.549], [5.159, 0.265, 17.655], [6.584, 7.325, 21.734], [1.008, 9.072, 23.551], [9.157, 7.506, 19.369], [9.065, 9.076, 23.496], [3.814, 5.578, 23.506], [0.458, 6.968, 18.725], [5.64, 7.382, 14.568], [5.767, 9.024, 10.739], [3.262, 9.2, 12.7], [5.568, 3.798, 17.806], [4.496, 3.632, 15.849], [1.515, 7.099, 14.687], [6.171, 0.32, 14.21], [9.821, 6.748, 14.402], [-0.126, 9.357, 19.197], [2.266, 0.356, 18.01], [9.368, 4.285, 14.012], [5.183, 1.994, 19.475], [3.083, 2.77, 14.541], [7.766, 0.361, 17.933], [9.776, 4.364, 16.232], [0.472, 2.751, 12.204], [4.013, 0.219, 14.33], [3.531, 7.552, 14.134], [0.4, 2.369, 16.522], [9.07, 8.525, 15.649]]}, "notes_on_the_results": {"known_limit": "Where our DFT code holds a lanthanide's 4f shell in the core, it uses pslibrary's PAW files with an added f projector. That projector was set by agreement with VASP, so a repeat in VASP isn't wholly independent. "}, "run_times": ["melt and quench of 2 cells with the learned potential PET-MAD, 64 runs (164 atoms): 2,412 to 5,199 s each on 4 vCPUs (AMD EPYC, Intel Xeon).", "r²SCAN relaxation in our DFT code, 128 runs (164 atoms): 117 to 1,041 s each on 16 vCPUs (AMD EPYC, Intel Xeon).", "HSE06 single point in our DFT code, 4 runs (164 atoms): 493 to 879 s each on 16 vCPUs (AMD EPYC, Intel Xeon)."]}